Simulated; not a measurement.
{"material": "amorphous Al₀.₆Hf₀.₄O₁.₀₃N₀.₄₄ on GaN", "family": "amorphous insulators on GaN and silicon carbide", "design": {"channel": "GaN", "host": "Al", "guest": "Hf", "share": 0.4, "nitrogen": 0.3}, "what": "one periodic stack of amorphous Al₀.₆Hf₀.₄O₁.₀₃N₀.₄₄ and GaN(0001), with two interfaces", "formula": "Al30Ga120Hf20H18N144O58", "method": "Quenched from the melt with the learned potential PET-MAD, and partly relaxed in r²SCAN with the channel's inner planes held. The barriers use this stack's line-up, HSE06 edges for the channel, and dielectric-dependent PBE0 edges for the vibrating glass. The channel is two mirrored halves, whose backs are capped with hydrogen and face each other across a gap.", "check_against_measurements": {"summary": "Barriers for holes were compared with 18 photoemission values from three groups, mostly of simple oxides on GaN. A change of insulator within one group's values was 0.63 eV off, against 1.03 eV for predicting no change, but among the metal oxides alone it was hardly better than predicting no change. Barriers for electrons failed the same check (1.6 eV off, no better than no change), and oxynitrides, the interface's own dipole and the other properties are unchecked.", "properties": {"barrier for holes": {"bar": "missed, with an error in a change of 0.63 eV, where 0.5 was allowed and predicting no change gives 1.03", "least_change_taken_as_resolved": "0.65 eV"}}, "failed": {"barrier for electrons": "an error in a change of 1.63 eV, against a bar of 0.50 and 1.60 for predicting no change"}}, "known_limit": "Against 12 measured cases on GaN and SiC, ten of this method's conduction edges were within about 0.8 eV, as often high as low. MgO's was about 3 eV too low, and that of an oxide of Al and Ti 1.5 eV too high. So a change in the barrier for electrons between insulators was no better than predicting none.", "caveats": ["By our own rule, a cell is partly crystallised if its cations' strongest Bragg peak is over half a perfect crystal's. Glassy ones have 0.15 to 0.4 of it, and some lie between.", "The hybrid's gaps of these glasses can miss those of real films by about 2 eV either way. Silica's is 9.9 eV against a measured 8.9 (Afanas'ev and Stesmans, 2000), and MgO's barriers on GaN are 2.3 eV for holes and 0.1 for electrons, against a measured 1.2 and 2.8 (Supardan and colleagues, 2019)."], "against_photoemission": "This very pair wasn't compared. In the check's Al₂O₃ on GaN, the insulator's conduction edge over the channel's valence edge is 0.13 eV above the median of 3 series of measurements (whose values span 0.8 eV), and the barrier for holes is within 0.1 eV of the median of 2 series of measurements (whose values span 0.8 eV). In the check's Al₀.₆₄Ti₀.₃₆O₁.₆₈ on GaN, the insulator's conduction edge over the channel's valence edge is 1.55 eV above one group's measured value, and the barrier for holes is 0.66 eV above one group's measured value. Nitrogen moves the valence edge, and this design may miss by another amount.", "quench_ps": 13.8, "partly_crystallised": false, "strongest_bragg_peak_of_the_cations": 0.291, "barriers_ev": {"electrons": 1.902, "holes": -0.032}, "r2scan_gap_at_one_k_point_ev": 1.454, "largest_force_left_ev_angstrom": 0.371, "structure_from_learned_potential": {"lattice_angstrom": [[9.567, 5.524, 0.0], [-9.567, 5.524, 0.0], [0.0, 0.0, 46.341]], "sites_fractional": [["Ga", 0.0016, 0.505, 0.6049], ["Ga", 0.1682, 0.8414, 0.6045], ["Ga", 0.9999, 0.0049, 0.6054], ["Ga", 0.1685, 0.3386, 0.6078], ["Ga", 0.339, 0.6751, 0.6065], ["Ga", 0.338, 0.1737, 0.6053], ["Ga", 0.5053, 0.5091, 0.6056], ["Ga", 0.671, 0.8408, 0.6033], ["Ga", 0.5003, 0.0037, 0.6039], ["Ga", 0.6675, 0.3359, 0.604], ["Ga", 0.8365, 0.6704, 0.6079], ["Ga", 0.8359, 0.1752, 0.6063], ["N", 0.1691, 0.6728, 0.5921], ["N", 0.3348, 0.006, 0.591], ["N", 0.1691, 0.1714, 0.5927], ["N", 0.3363, 0.5053, 0.5924], ["N", 0.5029, 0.8389, 0.5908], ["N", 0.5029, 0.341, 0.5917], ["N", 0.6721, 0.6722, 0.5916], ["N", 0.837, 0.0091, 0.591], ["N", 0.6674, 0.1702, 0.591], ["N", 0.8344, 0.5041, 0.5918], ["N", 0.9993, 0.8371, 0.592], ["N", 0.0038, 0.3397, 0.5917], ["Ga", 0.1672, 0.6672, 0.5497], ["Ga", 0.3334, 0.0008, 0.549], ["Ga", 0.1669, 0.1676, 0.55], ["Ga", 0.3334, 0.5003, 0.5501], ["Ga", 0.4999, 0.8335, 0.549], ["Ga", 0.5003, 0.3345, 0.5494], ["Ga", 0.6676, 0.6668, 0.5495], ["Ga", 0.8342, 0.0017, 0.5492], ["Ga", 0.6673, 0.167, 0.5491], ["Ga", 0.8338, 0.5011, 0.5495], ["Ga", 0.9992, 0.8334, 0.5497], ["Ga", 0.0007, 0.3339, 0.5497], ["N", 0.0, 0.5, 0.5356], ["N", 0.1667, 0.8333, 0.5356], ["N", 0.0, 0.0, 0.5356], ["N", 0.1667, 0.3333, 0.5356], ["N", 0.3333, 0.6667, 0.5356], ["N", 0.3333, 0.1667, 0.5356], ["N", 0.5, 0.5, 0.5356], ["N", 0.6667, 0.8333, 0.5356], ["N", 0.5, 0.0, 0.5356], ["N", 0.6667, 0.3333, 0.5356], ["N", 0.8333, 0.6667, 0.5356], ["N", 0.8333, 0.1667, 0.5356], ["Ga", 0.0, 0.5, 0.4934], ["Ga", 0.1667, 0.8333, 0.4934], ["Ga", 0.0, 0.0, 0.4934], ["Ga", 0.1667, 0.3333, 0.4934], ["Ga", 0.3333, 0.6667, 0.4934], ["Ga", 0.3333, 0.1667, 0.4934], ["Ga", 0.5, 0.5, 0.4934], ["Ga", 0.6667, 0.8333, 0.4934], ["Ga", 0.5, 0.0, 0.4934], ["Ga", 0.6667, 0.3333, 0.4934], ["Ga", 0.8333, 0.6667, 0.4934], ["Ga", 0.8333, 0.1667, 0.4934], ["N", 0.1667, 0.6667, 0.4796], ["N", 0.3333, 1.0, 0.4796], ["N", 0.1667, 0.1667, 0.4796], ["N", 0.3333, 0.5, 0.4796], ["N", 0.5, 0.8333, 0.4796], ["N", 0.5, 0.3333, 0.4796], ["N", 0.6667, 0.6667, 0.4796], ["N", 0.8333, 1.0, 0.4796], ["N", 0.6667, 0.1667, 0.4796], ["N", 0.8333, 0.5, 0.4796], ["N", 0.0, 0.8333, 0.4796], ["N", 1.0, 0.3333, 0.4796], ["Ga", 0.1667, 0.6667, 0.4373], ["Ga", 0.3333, 1.0, 0.4373], ["Ga", 0.1667, 0.1667, 0.4373], ["Ga", 0.3333, 0.5, 0.4373], ["Ga", 0.5, 0.8333, 0.4373], ["Ga", 0.5, 0.3333, 0.4373], ["Ga", 0.6667, 0.6667, 0.4373], ["Ga", 0.8333, 1.0, 0.4373], ["Ga", 0.6667, 0.1667, 0.4373], ["Ga", 0.8333, 0.5, 0.4373], ["Ga", 0.0, 0.8333, 0.4373], ["Ga", 1.0, 0.3333, 0.4373], ["N", 0.0, 0.5, 0.4235], ["N", 0.1667, 0.8333, 0.4235], ["N", 0.0, 0.0, 0.4235], ["N", 0.1667, 0.3333, 0.4235], ["N", 0.3333, 0.6667, 0.4235], ["N", 0.3333, 0.1667, 0.4235], ["N", 0.5, 0.5, 0.4235], ["N", 0.6667, 0.8333, 0.4235], ["N", 0.5, 0.0, 0.4235], ["N", 0.6667, 0.3333, 0.4235], ["N", 0.8333, 0.6667, 0.4235], ["N", 0.8333, 0.1667, 0.4235], ["Ga", 0.0, 0.5, 0.3813], ["Ga", 0.1667, 0.8333, 0.3813], ["Ga", 0.0, 0.0, 0.3813], ["Ga", 0.1667, 0.3333, 0.3813], ["Ga", 0.3333, 0.6667, 0.3813], ["Ga", 0.3333, 0.1667, 0.3813], ["Ga", 0.5, 0.5, 0.3813], ["Ga", 0.6667, 0.8333, 0.3813], ["Ga", 0.5, 0.0, 0.3813], ["Ga", 0.6667, 0.3333, 0.3813], ["Ga", 0.8333, 0.6667, 0.3813], ["Ga", 0.8333, 0.1667, 0.3813], ["N", 0.1667, 0.6667, 0.3675], ["N", 0.3333, 1.0, 0.3675], ["N", 0.1667, 0.1667, 0.3675], ["N", 0.3333, 0.5, 0.3675], ["N", 0.5, 0.8333, 0.3675], ["N", 0.5, 0.3333, 0.3675], ["N", 0.6667, 0.6667, 0.3675], ["N", 0.8333, 1.0, 0.3675], ["N", 0.6667, 0.1667, 0.3675], ["N", 0.8333, 0.5, 0.3675], ["N", 0.0, 0.8333, 0.3675], ["N", 1.0, 0.3333, 0.3675], ["H", 0.3333, 1.0, 0.3455], ["H", 0.1667, 0.1667, 0.3455], ["H", 0.3333, 0.5, 0.3455], ["H", 0.5, 0.8333, 0.3455], ["H", 0.6667, 0.6667, 0.3455], ["H", 0.6667, 0.1667, 0.3455], ["H", 0.8333, 0.5, 0.3455], ["H", 0.0, 0.8333, 0.3455], ["H", 1.0, 0.3333, 0.3455], ["Ga", 0.0125, 0.5076, 0.9966], ["Ga", 0.1761, 0.8361, 0.0033], ["Ga", 0.0033, 0.9945, 0.9991], ["Ga", 0.1656, 0.3275, 0.9982], ["Ga", 0.3369, 0.6658, 0.0001], ["Ga", 0.3335, 0.1616, 0.9971], ["Ga", 0.5067, 0.4944, 0.003], ["Ga", 0.6676, 0.8328, 0.0077], ["Ga", 0.5037, 0.0031, 0.003], ["Ga", 0.6715, 0.3317, 0.0015], ["Ga", 0.8366, 0.6667, 0.0], ["Ga", 0.8403, 0.1726, 0.9999], ["N", 0.1734, 0.6665, 0.0149], ["N", 0.3392, 0.0041, 0.016], ["N", 0.1653, 0.163, 0.0131], ["N", 0.3359, 0.4944, 0.0129], ["N", 0.5018, 0.8338, 0.0147], ["N", 0.5016, 0.3265, 0.0143], ["N", 0.67, 0.6665, 0.0148], ["N", 0.8375, 0.0009, 0.0124], ["N", 0.6741, 0.1677, 0.015], ["N", 0.8409, 0.5022, 0.0127], ["N", 0.0021, 0.8306, 0.0137], ["N", 0.0061, 0.3377, 0.0131], ["Ga", 0.1667, 0.6655, 0.0564], ["Ga", 0.3339, 0.0016, 0.0569], ["Ga", 0.1675, 0.1669, 0.0553], ["Ga", 0.3324, 0.4984, 0.0557], ["Ga", 0.498, 0.833, 0.0573], ["Ga", 0.4992, 0.3305, 0.0563], ["Ga", 0.6672, 0.665, 0.0575], ["Ga", 0.8364, 0.0028, 0.0565], ["Ga", 0.6681, 0.1673, 0.0567], ["Ga", 0.8356, 0.5004, 0.0554], ["Ga", 0.0002, 0.8332, 0.0562], ["Ga", 0.0018, 0.3352, 0.0553], ["N", 0.0, 0.5, 0.0699], ["N", 0.1667, 0.8333, 0.0699], ["N", 0.0, 0.0, 0.0699], ["N", 0.1667, 0.3333, 0.0699], ["N", 0.3333, 0.6667, 0.0699], ["N", 0.3333, 0.1667, 0.0699], ["N", 0.5, 0.5, 0.0699], ["N", 0.6667, 0.8333, 0.0699], ["N", 0.5, 0.0, 0.0699], ["N", 0.6667, 0.3333, 0.0699], ["N", 0.8333, 0.6667, 0.0699], ["N", 0.8333, 0.1667, 0.0699], ["Ga", 0.0, 0.5, 0.1121], ["Ga", 0.1667, 0.8333, 0.1121], ["Ga", 0.0, 0.0, 0.1121], ["Ga", 0.1667, 0.3333, 0.1121], ["Ga", 0.3333, 0.6667, 0.1121], ["Ga", 0.3333, 0.1667, 0.1121], ["Ga", 0.5, 0.5, 0.1121], ["Ga", 0.6667, 0.8333, 0.1121], ["Ga", 0.5, 0.0, 0.1121], ["Ga", 0.6667, 0.3333, 0.1121], ["Ga", 0.8333, 0.6667, 0.1121], ["Ga", 0.8333, 0.1667, 0.1121], ["N", 0.1667, 0.6667, 0.1259], ["N", 0.3333, 1.0, 0.1259], ["N", 0.1667, 0.1667, 0.1259], ["N", 0.3333, 0.5, 0.1259], ["N", 0.5, 0.8333, 0.1259], ["N", 0.5, 0.3333, 0.1259], ["N", 0.6667, 0.6667, 0.1259], ["N", 0.8333, 1.0, 0.1259], ["N", 0.6667, 0.1667, 0.1259], ["N", 0.8333, 0.5, 0.1259], ["N", 0.0, 0.8333, 0.1259], ["N", 1.0, 0.3333, 0.1259], ["Ga", 0.1667, 0.6667, 0.1681], ["Ga", 0.3333, 1.0, 0.1681], ["Ga", 0.1667, 0.1667, 0.1681], ["Ga", 0.3333, 0.5, 0.1681], ["Ga", 0.5, 0.8333, 0.1681], ["Ga", 0.5, 0.3333, 0.1681], ["Ga", 0.6667, 0.6667, 0.1681], ["Ga", 0.8333, 1.0, 0.1681], ["Ga", 0.6667, 0.1667, 0.1681], ["Ga", 0.8333, 0.5, 0.1681], ["Ga", 0.0, 0.8333, 0.1681], ["Ga", 1.0, 0.3333, 0.1681], ["N", 0.0, 0.5, 0.1819], ["N", 0.1667, 0.8333, 0.1819], ["N", 0.0, 0.0, 0.1819], ["N", 0.1667, 0.3333, 0.1819], ["N", 0.3333, 0.6667, 0.1819], ["N", 0.3333, 0.1667, 0.1819], ["N", 0.5, 0.5, 0.1819], ["N", 0.6667, 0.8333, 0.1819], ["N", 0.5, 0.0, 0.1819], ["N", 0.6667, 0.3333, 0.1819], ["N", 0.8333, 0.6667, 0.1819], ["N", 0.8333, 0.1667, 0.1819], ["Ga", 0.0, 0.5, 0.2242], ["Ga", 0.1667, 0.8333, 0.2242], ["Ga", 0.0, 0.0, 0.2242], ["Ga", 0.1667, 0.3333, 0.2242], ["Ga", 0.3333, 0.6667, 0.2242], ["Ga", 0.3333, 0.1667, 0.2242], ["Ga", 0.5, 0.5, 0.2242], ["Ga", 0.6667, 0.8333, 0.2242], ["Ga", 0.5, 0.0, 0.2242], ["Ga", 0.6667, 0.3333, 0.2242], ["Ga", 0.8333, 0.6667, 0.2242], ["Ga", 0.8333, 0.1667, 0.2242], ["N", 0.1667, 0.6667, 0.238], ["N", 0.3333, 1.0, 0.238], ["N", 0.1667, 0.1667, 0.238], ["N", 0.3333, 0.5, 0.238], ["N", 0.5, 0.8333, 0.238], ["N", 0.5, 0.3333, 0.238], ["N", 0.6667, 0.6667, 0.238], ["N", 0.8333, 1.0, 0.238], ["N", 0.6667, 0.1667, 0.238], ["N", 0.8333, 0.5, 0.238], ["N", 0.0, 0.8333, 0.238], ["N", 1.0, 0.3333, 0.238], ["H", 0.3333, 1.0, 0.26], ["H", 0.1667, 0.1667, 0.26], ["H", 0.3333, 0.5, 0.26], ["H", 0.5, 0.8333, 0.26], ["H", 0.6667, 0.6667, 0.26], ["H", 0.6667, 0.1667, 0.26], ["H", 0.8333, 0.5, 0.26], ["H", 0.0, 0.8333, 0.26], ["H", 1.0, 0.3333, 0.26], ["N", 0.5854, 0.8479, 0.7526], ["O", 0.4185, 0.2724, 0.8782], ["N", 0.3516, 0.344, 0.6901], ["O", 0.3773, 0.6614, 0.962], ["Al", 0.1478, 0.7133, 0.9386], ["O", 0.6653, 0.3286, 0.6454], ["O", 0.9095, 0.0789, 0.8618], ["O", 0.1568, 0.7604, 0.8206], ["N", 0.8053, 0.8329, 0.6927], ["O", 0.5264, 0.2468, 0.8016], ["O", 0.5139, 0.0254, 0.9636], ["Hf", 0.3331, 0.1567, 0.7749], ["Al", 0.6069, 0.6699, 0.7682], ["O", 0.0131, 0.6216, 0.8707], ["Al", 0.8458, 0.3529, 0.7247], ["N", 0.5051, 0.3144, 0.7438], ["Al", 0.6807, 0.491, 0.9453], ["Hf", 0.0392, 0.6669, 0.7867], ["O", 0.432, 0.8493, 0.808], ["Al", 0.2414, 0.1894, 0.8774], ["O", 0.2145, 0.1897, 0.7447], ["Al", 0.8102, 0.4832, 0.664], ["Hf", 0.9864, 0.8436, 0.6741], ["N", 0.8634, 0.4653, 0.7984], ["Al", 0.3538, 0.0006, 0.9448], ["O", 0.1779, 0.0348, 0.6843], ["O", 0.9124, 0.3377, 0.8497], ["O", 0.7956, 0.4741, 0.7398], ["O", 0.0975, 0.0742, 0.7903], ["O", 0.0678, 0.8184, 0.7558], ["O", 0.5229, 0.5235, 0.647], ["O", 0.0068, 0.7219, 0.9239], ["O", 0.1201, 0.1195, 0.9068], ["O", 0.6266, 0.5453, 0.7935], ["N", 0.8728, 0.8261, 0.8986], ["O", 0.0023, 0.3815, 0.7416], ["O", 0.4452, 0.619, 0.7865], ["Al", 0.1549, 0.1377, 0.9444], ["Hf", 0.7917, 0.1567, 0.8741], ["Hf", 0.459, 0.9425, 0.889], ["O", 0.4776, 0.5427, 0.8432], ["Al", 0.4167, 0.7596, 0.7736], ["O", 0.8585, 0.3708, 0.6874], ["O", 0.8812, 0.0645, 0.7562], ["Al", 0.7764, 0.5704, 0.8143], ["N", 0.6072, 0.1421, 0.8586], ["N", 0.8287, 0.1877, 0.6469], ["O", 0.5682, 0.5826, 0.733], ["N", 0.3476, 0.6918, 0.6469], ["Al", 0.9823, 0.988, 0.88], ["Hf", 0.9502, 0.8874, 0.773], ["N", 0.1667, 0.314, 0.9551], ["O", 0.6804, 0.3417, 0.9611], ["N", 0.1302, 0.0346, 0.8537], ["O", 0.3169, 0.3151, 0.8033], ["Hf", 0.366, 0.4958, 0.9456], ["Al", 0.1789, 0.5257, 0.7333], ["Al", 0.4524, 0.489, 0.8081], ["Al", 0.5129, 0.1548, 0.7256], ["Al", 0.4969, 0.3309, 0.6692], ["Al", 0.4852, 0.8493, 0.6712], ["Al", 0.7096, 0.0471, 0.7597], ["N", 0.3047, 0.1303, 0.9576], ["O", 0.7741, 0.7757, 0.7529], ["O", 0.6591, 0.02, 0.9058], ["Al", 0.0542, 0.4933, 0.8651], ["O", 0.9834, 0.9992, 0.646], ["N", 0.0601, 0.5341, 0.9565], ["N", 0.2322, 0.6876, 0.7563], ["O", 0.4952, 0.0123, 0.6443], ["O", 0.2137, 0.3202, 0.8608], ["Al", 0.8861, 0.3099, 0.8108], ["O", 0.4241, 0.5343, 0.9071], ["O", 0.804, 0.6673, 0.9599], ["N", 0.0341, 0.2888, 0.8002], ["N", 0.3712, 0.0251, 0.7484], ["N", 0.339, 0.8681, 0.6901], ["Al", 0.173, 0.1992, 0.6751], ["Al", 0.1956, 0.9316, 0.8355], ["Al", 0.6758, 0.6941, 0.6627], ["O", 0.0059, 0.1855, 0.6897], ["O", 0.3352, 0.9247, 0.8546], ["O", 0.9916, 0.5104, 0.6462], ["Al", 0.6527, 0.7764, 0.7197], ["O", 0.5263, 0.7128, 0.6885], ["Hf", 0.684, 0.3191, 0.7737], ["O", 0.661, 0.4653, 0.6884], ["O", 0.2143, 0.8457, 0.9652], ["N", 0.8322, 0.6616, 0.6496], ["O", 0.9983, 0.9752, 0.9579], ["Hf", 0.3322, 0.5141, 0.6707], ["O", 0.4862, 0.1126, 0.9152], ["O", 0.2067, 0.5696, 0.843], ["O", 0.5286, 0.4864, 0.9622], ["O", 0.3104, 0.0299, 0.8081], ["O", 0.6808, 0.8411, 0.6431], ["N", 0.1645, 0.3439, 0.6486], ["Hf", 0.178, 0.6877, 0.6689], ["Hf", 0.1267, 0.2067, 0.8242], ["Hf", 0.6096, 0.3356, 0.8741], ["N", 0.7059, 0.4658, 0.9079], ["Hf", 0.0204, 0.3655, 0.9343], ["O", 0.4204, 0.759, 0.8688], ["Al", 0.3089, 0.7575, 0.8375], ["O", 0.2586, 0.4295, 0.7439], ["N", 0.1813, 0.5337, 0.6938], ["Al", 0.6508, 0.1554, 0.6629], ["Hf", 0.863, 0.6399, 0.8871], ["O", 0.305, 0.8474, 0.9185], ["N", 0.6908, 0.1911, 0.739], ["Hf", 0.0649, 0.241, 0.7594], ["O", 0.174, 0.8617, 0.645], ["Al", 0.355, 0.3512, 0.7294], ["Al", 0.6467, 0.4777, 0.7259], ["Hf", 0.6693, 0.1709, 0.9371], ["Hf", 0.5166, 0.0673, 0.8182], ["N", 0.9153, 0.746, 0.8036], ["Al", 0.9961, 0.3378, 0.6661], ["O", 0.365, 0.1827, 0.6453], ["O", 0.8446, 0.1988, 0.9601], ["Hf", 0.8307, 0.0202, 0.6704], ["O", 0.7297, 0.5142, 0.8505], ["N", 0.7111, 0.1538, 0.796], ["O", 0.8396, 0.2859, 0.9083], ["O", 0.126, 0.4632, 0.8979], ["Al", 0.3285, 0.017, 0.6666], ["O", 0.0562, 0.7364, 0.6978], ["Al", 0.9245, 0.8157, 0.9361], ["O", 0.508, 0.1719, 0.6869], ["Hf", 0.3446, 0.5387, 0.8695], ["Hf", 0.2353, 0.8446, 0.7294], ["O", 0.6469, 0.006, 0.6846]]}, "structure_after_r2scan": {"lattice_angstrom": [[9.567, 5.524, 0.0], [-9.567, 5.524, 0.0], [0.0, 0.0, 46.341]], "sites_fractional": [["Ga", 0.9968, 0.5022, 0.6048], ["Ga", 0.1645, 0.8392, 0.6041], ["Ga", 0.9964, 0.0034, 0.6056], ["Ga", 0.1644, 0.3361, 0.6069], ["Ga", 0.3349, 0.6728, 0.6062], ["Ga", 0.3342, 0.1708, 0.6049], ["Ga", 0.5016, 0.5078, 0.6053], ["Ga", 0.6681, 0.8392, 0.6035], ["Ga", 0.4968, 0.0012, 0.6039], ["Ga", 0.6632, 0.3335, 0.6043], ["Ga", 0.8321, 0.668, 0.6081], ["Ga", 0.8323, 0.1739, 0.607], ["N", 0.1648, 0.6704, 0.5919], ["N", 0.3319, 0.0037, 0.5908], ["N", 0.1657, 0.1685, 0.5923], ["N", 0.333, 0.5037, 0.592], ["N", 0.5001, 0.8372, 0.5908], ["N", 0.4995, 0.3392, 0.5917], ["N", 0.6689, 0.6709, 0.5915], ["N", 0.8342, 0.008, 0.5913], ["N", 0.6638, 0.1686, 0.5911], ["N", 0.83, 0.5018, 0.5919], ["N", 0.9955, 0.8355, 0.592], ["N", 0.9994, 0.3377, 0.5915], ["Ga", 0.1666, 0.6669, 0.5497], ["Ga", 0.3332, 0.0005, 0.5491], ["Ga", 0.1663, 0.167, 0.55], ["Ga", 0.3331, 0.5003, 0.55], ["Ga", 0.4997, 0.8334, 0.5492], ["Ga", 0.5, 0.3344, 0.5495], ["Ga", 0.6675, 0.6669, 0.5496], ["Ga", 0.8339, 0.0017, 0.5495], ["Ga", 0.667, 0.1668, 0.5494], ["Ga", 0.8331, 0.5008, 0.5497], ["Ga", 0.9986, 0.8333, 0.5499], ["Ga", 1.0, 0.3336, 0.5498], ["N", 0.0, 0.5, 0.5356], ["N", 0.1667, 0.8333, 0.5356], ["N", 0.0, 0.0, 0.5356], ["N", 0.1667, 0.3333, 0.5356], ["N", 0.3333, 0.6667, 0.5356], ["N", 0.3333, 0.1667, 0.5356], ["N", 0.5, 0.5, 0.5356], ["N", 0.6667, 0.8333, 0.5356], ["N", 0.5, 0.0, 0.5356], ["N", 0.6667, 0.3333, 0.5356], ["N", 0.8333, 0.6667, 0.5356], ["N", 0.8333, 0.1667, 0.5356], ["Ga", 0.0, 0.5, 0.4934], ["Ga", 0.1667, 0.8333, 0.4934], ["Ga", 0.0, 0.0, 0.4934], ["Ga", 0.1667, 0.3333, 0.4934], ["Ga", 0.3333, 0.6667, 0.4934], ["Ga", 0.3333, 0.1667, 0.4934], ["Ga", 0.5, 0.5, 0.4934], ["Ga", 0.6667, 0.8333, 0.4934], ["Ga", 0.5, 0.0, 0.4934], ["Ga", 0.6667, 0.3333, 0.4934], ["Ga", 0.8333, 0.6667, 0.4934], ["Ga", 0.8333, 0.1667, 0.4934], ["N", 0.1667, 0.6667, 0.4796], ["N", 0.3333, 1.0, 0.4796], ["N", 0.1667, 0.1667, 0.4796], ["N", 0.3333, 0.5, 0.4796], ["N", 0.5, 0.8333, 0.4796], ["N", 0.5, 0.3333, 0.4796], ["N", 0.6667, 0.6667, 0.4796], ["N", 0.8333, 1.0, 0.4796], ["N", 0.6667, 0.1667, 0.4796], ["N", 0.8333, 0.5, 0.4796], ["N", 0.0, 0.8333, 0.4796], ["N", 1.0, 0.3333, 0.4796], ["Ga", 0.1667, 0.6667, 0.4373], ["Ga", 0.3333, 1.0, 0.4373], ["Ga", 0.1667, 0.1667, 0.4373], ["Ga", 0.3333, 0.5, 0.4373], ["Ga", 0.5, 0.8333, 0.4373], ["Ga", 0.5, 0.3333, 0.4373], ["Ga", 0.6667, 0.6667, 0.4373], ["Ga", 0.8333, 1.0, 0.4373], ["Ga", 0.6667, 0.1667, 0.4373], ["Ga", 0.8333, 0.5, 0.4373], ["Ga", 0.0, 0.8333, 0.4373], ["Ga", 1.0, 0.3333, 0.4373], ["N", 0.0, 0.5, 0.4235], ["N", 0.1667, 0.8333, 0.4235], ["N", 0.0, 0.0, 0.4235], ["N", 0.1667, 0.3333, 0.4235], ["N", 0.3333, 0.6667, 0.4235], ["N", 0.3333, 0.1667, 0.4235], ["N", 0.5, 0.5, 0.4235], ["N", 0.6667, 0.8333, 0.4235], ["N", 0.5, 0.0, 0.4235], ["N", 0.6667, 0.3333, 0.4235], ["N", 0.8333, 0.6667, 0.4235], ["N", 0.8333, 0.1667, 0.4235], ["Ga", 0.0, 0.5, 0.3813], ["Ga", 0.1667, 0.8333, 0.3813], ["Ga", 0.0, 0.0, 0.3813], ["Ga", 0.1667, 0.3333, 0.3813], ["Ga", 0.3333, 0.6667, 0.3813], ["Ga", 0.3333, 0.1667, 0.3813], ["Ga", 0.5, 0.5, 0.3813], ["Ga", 0.6667, 0.8333, 0.3813], ["Ga", 0.5, 0.0, 0.3813], ["Ga", 0.6667, 0.3333, 0.3813], ["Ga", 0.8333, 0.6667, 0.3813], ["Ga", 0.8333, 0.1667, 0.3813], ["N", 0.1667, 0.6667, 0.3675], ["N", 0.3333, 1.0, 0.3675], ["N", 0.1667, 0.1667, 0.3675], ["N", 0.3333, 0.5, 0.3675], ["N", 0.5, 0.8333, 0.3675], ["N", 0.5, 0.3333, 0.3675], ["N", 0.6667, 0.6667, 0.3675], ["N", 0.8333, 1.0, 0.3675], ["N", 0.6667, 0.1667, 0.3675], ["N", 0.8333, 0.5, 0.3675], ["N", 0.0, 0.8333, 0.3675], ["N", 1.0, 0.3333, 0.3675], ["H", 0.3333, 1.0, 0.3455], ["H", 0.1667, 0.1667, 0.3455], ["H", 0.3333, 0.5, 0.3455], ["H", 0.5, 0.8333, 0.3455], ["H", 0.6667, 0.6667, 0.3455], ["H", 0.6667, 0.1667, 0.3455], ["H", 0.8333, 0.5, 0.3455], ["H", 0.0, 0.8333, 0.3455], ["H", 1.0, 0.3333, 0.3455], ["Ga", 0.01, 0.5041, 0.996], ["Ga", 0.1734, 0.8324, 0.0026], ["Ga", 0.0003, 0.99, 0.9983], ["Ga", 0.1613, 0.3217, 0.9976], ["Ga", 0.3345, 0.6626, 0.9993], ["Ga", 0.33, 0.1574, 0.9963], ["Ga", 0.5033, 0.4911, 0.0026], ["Ga", 0.6653, 0.8297, 0.0068], ["Ga", 0.5003, 0.9994, 0.0022], ["Ga", 0.6685, 0.3279, 0.0012], ["Ga", 0.8334, 0.6628, 0.9995], ["Ga", 0.8364, 0.1688, 0.9996], ["N", 0.1714, 0.6633, 0.0146], ["N", 0.3365, 0.0005, 0.0156], ["N", 0.1625, 0.1585, 0.013], ["N", 0.3327, 0.4909, 0.0127], ["N", 0.4995, 0.8305, 0.0144], ["N", 0.4988, 0.3234, 0.0142], ["N", 0.6673, 0.6635, 0.0147], ["N", 0.8355, 0.9978, 0.0123], ["N", 0.6705, 0.1638, 0.0148], ["N", 0.8383, 0.499, 0.0127], ["N", 0.9995, 0.827, 0.0135], ["N", 0.003, 0.334, 0.0129], ["Ga", 0.1665, 0.6652, 0.056], ["Ga", 0.3336, 0.0014, 0.0565], ["Ga", 0.167, 0.1663, 0.055], ["Ga", 0.3319, 0.4979, 0.0554], ["Ga", 0.4978, 0.8328, 0.0569], ["Ga", 0.4988, 0.33, 0.0559], ["Ga", 0.667, 0.6648, 0.0572], ["Ga", 0.836, 0.0023, 0.0561], ["Ga", 0.6675, 0.1668, 0.0564], ["Ga", 0.8353, 0.5, 0.0552], ["Ga", 1.0, 0.8328, 0.0559], ["Ga", 0.0015, 0.3349, 0.055], ["N", 0.0, 0.5, 0.0699], ["N", 0.1667, 0.8333, 0.0699], ["N", 0.0, 0.0, 0.0699], ["N", 0.1667, 0.3333, 0.0699], ["N", 0.3333, 0.6667, 0.0699], ["N", 0.3333, 0.1667, 0.0699], ["N", 0.5, 0.5, 0.0699], ["N", 0.6667, 0.8333, 0.0699], ["N", 0.5, 0.0, 0.0699], ["N", 0.6667, 0.3333, 0.0699], ["N", 0.8333, 0.6667, 0.0699], ["N", 0.8333, 0.1667, 0.0699], ["Ga", 0.0, 0.5, 0.1121], ["Ga", 0.1667, 0.8333, 0.1121], ["Ga", 0.0, 0.0, 0.1121], ["Ga", 0.1667, 0.3333, 0.1121], ["Ga", 0.3333, 0.6667, 0.1121], ["Ga", 0.3333, 0.1667, 0.1121], ["Ga", 0.5, 0.5, 0.1121], ["Ga", 0.6667, 0.8333, 0.1121], ["Ga", 0.5, 0.0, 0.1121], ["Ga", 0.6667, 0.3333, 0.1121], ["Ga", 0.8333, 0.6667, 0.1121], ["Ga", 0.8333, 0.1667, 0.1121], ["N", 0.1667, 0.6667, 0.1259], ["N", 0.3333, 1.0, 0.1259], ["N", 0.1667, 0.1667, 0.1259], ["N", 0.3333, 0.5, 0.1259], ["N", 0.5, 0.8333, 0.1259], ["N", 0.5, 0.3333, 0.1259], ["N", 0.6667, 0.6667, 0.1259], ["N", 0.8333, 1.0, 0.1259], ["N", 0.6667, 0.1667, 0.1259], ["N", 0.8333, 0.5, 0.1259], ["N", 0.0, 0.8333, 0.1259], ["N", 1.0, 0.3333, 0.1259], ["Ga", 0.1667, 0.6667, 0.1681], ["Ga", 0.3333, 1.0, 0.1681], ["Ga", 0.1667, 0.1667, 0.1681], ["Ga", 0.3333, 0.5, 0.1681], ["Ga", 0.5, 0.8333, 0.1681], ["Ga", 0.5, 0.3333, 0.1681], ["Ga", 0.6667, 0.6667, 0.1681], ["Ga", 0.8333, 1.0, 0.1681], ["Ga", 0.6667, 0.1667, 0.1681], ["Ga", 0.8333, 0.5, 0.1681], ["Ga", 0.0, 0.8333, 0.1681], ["Ga", 1.0, 0.3333, 0.1681], ["N", 0.0, 0.5, 0.1819], ["N", 0.1667, 0.8333, 0.1819], ["N", 0.0, 0.0, 0.1819], ["N", 0.1667, 0.3333, 0.1819], ["N", 0.3333, 0.6667, 0.1819], ["N", 0.3333, 0.1667, 0.1819], ["N", 0.5, 0.5, 0.1819], ["N", 0.6667, 0.8333, 0.1819], ["N", 0.5, 0.0, 0.1819], ["N", 0.6667, 0.3333, 0.1819], ["N", 0.8333, 0.6667, 0.1819], ["N", 0.8333, 0.1667, 0.1819], ["Ga", 0.0, 0.5, 0.2242], ["Ga", 0.1667, 0.8333, 0.2242], ["Ga", 0.0, 0.0, 0.2242], ["Ga", 0.1667, 0.3333, 0.2242], ["Ga", 0.3333, 0.6667, 0.2242], ["Ga", 0.3333, 0.1667, 0.2242], ["Ga", 0.5, 0.5, 0.2242], ["Ga", 0.6667, 0.8333, 0.2242], ["Ga", 0.5, 0.0, 0.2242], ["Ga", 0.6667, 0.3333, 0.2242], ["Ga", 0.8333, 0.6667, 0.2242], ["Ga", 0.8333, 0.1667, 0.2242], ["N", 0.1667, 0.6667, 0.238], ["N", 0.3333, 1.0, 0.238], ["N", 0.1667, 0.1667, 0.238], ["N", 0.3333, 0.5, 0.238], ["N", 0.5, 0.8333, 0.238], ["N", 0.5, 0.3333, 0.238], ["N", 0.6667, 0.6667, 0.238], ["N", 0.8333, 1.0, 0.238], ["N", 0.6667, 0.1667, 0.238], ["N", 0.8333, 0.5, 0.238], ["N", 0.0, 0.8333, 0.238], ["N", 1.0, 0.3333, 0.238], ["H", 0.3333, 1.0, 0.26], ["H", 0.1667, 0.1667, 0.26], ["H", 0.3333, 0.5, 0.26], ["H", 0.5, 0.8333, 0.26], ["H", 0.6667, 0.6667, 0.26], ["H", 0.6667, 0.1667, 0.26], ["H", 0.8333, 0.5, 0.26], ["H", 0.0, 0.8333, 0.26], ["H", 1.0, 0.3333, 0.26], ["N", 0.573, 0.8418, 0.7497], ["O", 0.4083, 0.2541, 0.8759], ["N", 0.3415, 0.3344, 0.6889], ["O", 0.3733, 0.6553, 0.9612], ["Al", 0.1408, 0.7068, 0.9378], ["O", 0.6547, 0.3245, 0.6457], ["O", 0.8996, 0.062, 0.8607], ["O", 0.1619, 0.7243, 0.8174], ["N", 0.7978, 0.8328, 0.6934], ["O", 0.4991, 0.2221, 0.801], ["O", 0.5068, 0.0166, 0.9629], ["Hf", 0.3094, 0.1382, 0.7755], ["Al", 0.616, 0.678, 0.771], ["O", 0.0046, 0.6035, 0.8709], ["Al", 0.8307, 0.3483, 0.7254], ["N", 0.4866, 0.3126, 0.7429], ["Al", 0.6725, 0.481, 0.9452], ["Hf", 0.0408, 0.6311, 0.7848], ["O", 0.4306, 0.8342, 0.8072], ["Al", 0.2302, 0.1656, 0.8756], ["O", 0.1902, 0.1685, 0.744], ["Al", 0.7988, 0.4789, 0.6648], ["Hf", 0.9765, 0.8399, 0.6748], ["N", 0.8514, 0.4459, 0.7984], ["Al", 0.3483, 0.9938, 0.9436], ["O", 0.169, 0.0286, 0.6836], ["O", 0.9007, 0.3193, 0.8496], ["O", 0.7813, 0.4679, 0.7408], ["O", 0.0864, 0.061, 0.7905], ["O", 0.0412, 0.7732, 0.7559], ["O", 0.5152, 0.5256, 0.6462], ["O", 0.9986, 0.7128, 0.9237], ["O", 0.1124, 0.1019, 0.9057], ["O", 0.6299, 0.5279, 0.7938], ["N", 0.8585, 0.8091, 0.8978], ["O", 0.9917, 0.3853, 0.742], ["O", 0.4454, 0.6064, 0.7853], ["Al", 0.1476, 0.1274, 0.9431], ["Hf", 0.7808, 0.1379, 0.8734], ["Hf", 0.4486, 0.9274, 0.887], ["O", 0.4719, 0.5266, 0.8419], ["Al", 0.4122, 0.7458, 0.7725], ["O", 0.8479, 0.3692, 0.6879], ["O", 0.861, 0.0828, 0.748], ["Al", 0.782, 0.5579, 0.8161], ["N", 0.593, 0.1185, 0.858], ["N", 0.8222, 0.1863, 0.6474], ["O", 0.6215, 0.6222, 0.7354], ["N", 0.3395, 0.6875, 0.6466], ["Al", 0.9712, 0.968, 0.8784], ["Hf", 0.9571, 0.8623, 0.7805], ["N", 0.1591, 0.3035, 0.955], ["O", 0.6738, 0.333, 0.9612], ["N", 0.1183, 0.0112, 0.8524], ["O", 0.3039, 0.304, 0.8024], ["Hf", 0.3579, 0.4864, 0.9454], ["Al", 0.1681, 0.514, 0.7311], ["Al", 0.4509, 0.4734, 0.8066], ["Al", 0.4957, 0.1528, 0.7256], ["Al", 0.4882, 0.3195, 0.6695], ["Al", 0.474, 0.8453, 0.6707], ["Al", 0.6899, 0.042, 0.7578], ["N", 0.2988, 0.1228, 0.9569], ["O", 0.7712, 0.819, 0.7797], ["O", 0.6478, 0.0057, 0.9058], ["Al", 0.0457, 0.4751, 0.8649], ["O", 0.9793, 0.0003, 0.6463], ["N", 0.0557, 0.527, 0.9559], ["N", 0.2283, 0.6743, 0.7551], ["O", 0.4888, 0.0065, 0.6443], ["O", 0.2042, 0.3016, 0.8605], ["Al", 0.8661, 0.2869, 0.8103], ["O", 0.4151, 0.5148, 0.907], ["O", 0.7964, 0.6586, 0.9598], ["N", 0.0151, 0.2693, 0.7992], ["N", 0.3505, 0.0174, 0.7465], ["N", 0.3272, 0.8593, 0.6898], ["Al", 0.1629, 0.1911, 0.673], ["Al", 0.162, 0.8867, 0.8328], ["Al", 0.6673, 0.6911, 0.6628], ["O", 0.003, 0.1859, 0.6893], ["O", 0.3188, 0.9003, 0.8528], ["O", 0.9831, 0.5076, 0.6457], ["Al", 0.6352, 0.7795, 0.718], ["O", 0.5154, 0.7031, 0.688], ["Hf", 0.6652, 0.3122, 0.7746], ["O", 0.6478, 0.4597, 0.6886], ["O", 0.2096, 0.8387, 0.9647], ["N", 0.8234, 0.658, 0.6497], ["O", 0.9909, 0.9657, 0.9574], ["Hf", 0.3242, 0.5045, 0.6696], ["O", 0.4814, 0.1072, 0.9141], ["O", 0.2019, 0.548, 0.8438], ["O", 0.5207, 0.4782, 0.9621], ["O", 0.2803, 0.9939, 0.8055], ["O", 0.6775, 0.8396, 0.6431], ["N", 0.1578, 0.3369, 0.6473], ["Hf", 0.1666, 0.6799, 0.668], ["Hf", 0.1122, 0.1937, 0.8235], ["Hf", 0.599, 0.3139, 0.8752], ["N", 0.697, 0.4528, 0.9082], ["Hf", 0.011, 0.3548, 0.9343], ["O", 0.4164, 0.7442, 0.8687], ["Al", 0.3079, 0.7376, 0.8368], ["O", 0.2451, 0.4154, 0.7411], ["N", 0.1614, 0.5158, 0.6914], ["Al", 0.6429, 0.15, 0.6634], ["Hf", 0.8531, 0.6238, 0.8866], ["O", 0.2957, 0.842, 0.9175], ["N", 0.6706, 0.1888, 0.7389], ["Hf", 0.0452, 0.2302, 0.7573], ["O", 0.1675, 0.8566, 0.6443], ["Al", 0.328, 0.3225, 0.7281], ["Al", 0.6368, 0.4753, 0.7263], ["Hf", 0.6616, 0.1602, 0.9358], ["Hf", 0.4954, 0.0462, 0.8171], ["N", 0.9424, 0.7328, 0.8116], ["Al", 0.995, 0.3408, 0.6676], ["O", 0.3563, 0.1754, 0.6448], ["O", 0.8369, 0.1898, 0.96], ["Hf", 0.8261, 0.0212, 0.6713], ["O", 0.7205, 0.4913, 0.8512], ["N", 0.69, 0.1391, 0.7951], ["O", 0.8302, 0.2706, 0.9076], ["O", 0.1144, 0.4443, 0.898], ["Al", 0.3181, 0.0096, 0.6666], ["O", 0.0473, 0.7316, 0.6971], ["Al", 0.9138, 0.8049, 0.9351], ["O", 0.4962, 0.1638, 0.6867], ["Hf", 0.3397, 0.5177, 0.8687], ["Hf", 0.2233, 0.8317, 0.7292], ["O", 0.6374, 0.9981, 0.6846]]}, "definitions": "The barrier for holes is the channel's valence edge less the insulator's, and that for electrons is the insulator's conduction edge less the channel's. By our own rule, the glass's valence edge passes over one filled level for every 20 anions, which in oxides usually puts it 0.2 to 0.7 eV under the highest, and with nitrogen can put it further. Its conduction edge passes over up to as many empty levels that are spread over fewer than ten atoms.", "run_times": ["r²SCAN and HSE06 on the channel's crystal (4 atoms): 11 s on 16 vCPUs (Intel Xeon).", "melt, quench and vibrations of the glass with PET-MAD, 6 runs (119 atoms): 1,977 to 2,906 s each on 4 vCPUs (AMD EPYC).", "r²SCAN relaxation of the glass in the DFT code, 6 runs (119 atoms): 274 to 944 s each on 16 vCPUs (Intel Xeon).", "levels of the glass in the DFT code, once with HSE06 and twice with dielectric-dependent PBE0, 6 runs (119 atoms): 588 to 888 s each on 16 vCPUs (Intel Xeon).", "melt and quench of the insulator on the channel with PET-MAD, 10 runs (300 atoms): 1,550 to 3,020 s each on 16 vCPUs (AMD EPYC).", "r²SCAN relaxation of the stack in the DFT code, 10 runs (390 atoms): 512 to 1,685 s each on 16 vCPUs (Intel Xeon)."]}